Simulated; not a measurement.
{"formula": "Cs3BaSr2Cl9", "space_group": "P-3m1", "property": "effective masses", "method": {"name": "r²SCAN+rVV10 without spin–orbit coupling or phonons, as the bare bands' conductivity masses, averaged over each edge's carriers at 300 K", "program": "The DFT code and BoltzTraP2 26.3.1", "known_error": "We have no test on bands as narrow as its holes', whose masses depend strongly on the functional, and whose real carriers often hop as small polarons, while in our tests the electrons' masses of 12 semiconductors were 8% off HSE06's."}, "notes": ["A carrier's mass is the harmonic mean over directions.", "The distance to the next band is the least at one k-point, among the states within 0.1 eV of the edge.", "Spin–orbit coupling splits a degenerate valence top, and can make the holes' density-of-states mass lighter.", "The remaining notes are on the crystal's structure and ground state.", "The gap of a halide in r²SCAN+rVV10 is typically 25 to 35% too narrow, by our tests."], "values": {"electron_mass_mₑ": 0.47, "electron_masses_by_direction_mₑ": {"in the ab plane": 0.48, "along c": 0.45}, "electron_density_of_states_mass_mₑ": 0.46, "effective_density_of_conduction_states_at_300_K_per_cm3": 7.9e+18, "conduction_bottom_at": "Γ", "distance_to_the_next_conduction_band_eV": 0.72, "hole_mass_mₑ": 3.4, "hole_masses_by_direction_mₑ": {"in the ab plane": 3.1, "along c": 4.4}, "hole_density_of_states_mass_mₑ": 9.1, "effective_density_of_valence_states_at_300_K_per_cm3": 6.9e+20, "valence_top_at": "A", "distance_to_the_next_valence_band_eV": 0.0}, "structure": {"cell": {"a": 7.981, "c": 10.267}, "sites": [["Cs", "1a", 0, 0, 0], ["Cs", "2d", "1/3", "2/3", 0.2846], ["Ba", "1b", 0, 0, 0.5], ["Sr", "2d", "1/3", "2/3", 0.8375], ["Cl", "3e", 0.5, 0, 0], ["Cl", "6i", 0.164, 0.836, 0.6883]], "relaxed_in": "r²SCAN+rVV10", "starting_structure": "a calculated one from the Alexandria database"}, "ground_state": {"method": "r²SCAN+rVV10", "program": "dft", "energy_above_hull_meV_per_atom": 68, "magnetic_order": "none"}, "notes_on_the_results": {"notes": ["Two bands meet at the valence top, to within 5 meV."]}, "run_times": {"this_property": ["r²SCAN+rVV10 single point with band energies, 5 runs (15 atoms, 18 k-points): from 4 s (bands at 19 k-points) to 80 s (bands at 320 k-points) on 16 vCPUs, summing to 2.4 min.", "r²SCAN+rVV10 single point with band energies (15 atoms, 18 k-points, bands at 1 k-point): 12 s on 4 vCPUs (Intel Xeon).", "BoltzTraP2, band interpolation and Boltzmann transport (15 atoms, 12 bands, 282 irreducible k-points): 5 s on 4 vCPUs (AMD EPYC).", "Together these used 39 vCPU-minutes."]}}